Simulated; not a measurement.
{"formula": "PbInIO6", "space_group": "P312", "property": "Bader charges", "method": {"name": "r²SCAN, with Bader's analysis of the density", "program": "our DFT code", "known_error": "In our tests on over 100 crystals, our DFT code's and VASP's mean charges of an element differed by 0.01 e in the median, and by about 0.3 e at most, in perchlorates, where our DFT code's match a calculation with all the electrons."}, "notes": ["A Bader charge is not an oxidation state: in a salt it's usually smaller, and in an alloy it also counts how the atoms share the space.", "Our own script averages the atoms' charges, and gives any maximum of the density on a bond between two like atoms of a non-metal or metalloid to those atoms.", "The values leave out spin–orbit coupling.", "The remaining notes are on the crystal's structure and ground state.", "The gap of an oxide of Zn, Cd, In or tetravalent Sn in r²SCAN is often half the real one.", "With spin–orbit coupling a gap in r²SCAN is usually too narrow, so it needn't be nearer the real one than the gap without."], "values": {"mean_charges_e": {"Pb": 1.57, "In": 2.0, "I": 3.59, "O": -1.19}, "mean_basin_volumes_Å3": {"Pb": 22.4, "In": 12.1, "I": 8.6, "O": 15.2}}, "structure": {"cell": {"a": 5.431, "c": 5.272}, "sites": [["Pb", "1a", 0, 0, 0], ["In", "1d", "1/3", "2/3", 0.5], ["I", "1f", "2/3", "1/3", 0.5], ["O", "6l", 0.3918, 0.0369, 0.7055]], "relaxed_in": "r²SCAN", "starting_structure": "a calculated one from the Alexandria database"}, "ground_state": {"method": "r²SCAN", "program": "our DFT code", "energy_above_hull_meV_per_atom": 0, "magnetic_order": "none"}, "run_times": {"this_property": ["Our DFT code, r²SCAN single point with Bader charges (9 atoms, 7×7×7 k-mesh): 19 s on 4 vCPUs (Intel Xeon)."]}}